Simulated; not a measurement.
{"formula": "Fe2CoGe", "space_group": "F-43m", "property": "Raman spectrum", "method": {"name": "harmonic modes at Γ, from force constants by displacements in r²SCAN", "program": "The DFT code, with our own scripts for the modes and their symmetries", "known_error": "In our tests on 8 metals, half of 23 measured Raman lines were met within 2.1%, but three were 13 to 15% off."}, "notes": ["Only a few kinds of bond are examined in naming a mode's motion, so it may also stretch others.", "The lines' areas aren't calculated.", "Scattering by magnons is left out.", "The k-points can move a metal's low modes far: in our tests a denser mesh raised one by half in one metal, and made a large imaginary one real in another.", "The remaining notes are on the crystal's structure and ground state.", "r²SCAN puts the magnetic metals Cr, Fe and Co too low in energy beside many of their compounds, so one that has been made can seem unstable, most of all where that element is among its competing phases.", "r²SCAN can give a metal moments that are too large, or that the real one lacks, and can choose the wrong order."], "caution": "Some of these results are doubtful; see the notes after them.", "values": {"lines_allowed_by_symmetry": 3, "strongest_line_cm-1": null, "strongest_line_percent_of_area": null, "strongest_line_efficiency_1e-9_per_cm_per_sr": null, "total_efficiency_1e-9_per_cm_per_sr": null, "lines": [{"frequency_cm-1": 218, "symmetry": "T2", "kinetic_energy_and_motion": "Ge 53%, Fe 46%; stretches Fe–Ge"}, {"frequency_cm-1": 237, "symmetry": "T2", "kinetic_energy_and_motion": "Co 72%, Fe 27%; stretches Co–Ge"}, {"frequency_cm-1": 272, "symmetry": "T2", "kinetic_energy_and_motion": "Fe 82%, Ge 15%"}], "optical_modes_by_where_symmetry_allows_them": {"Raman and infrared": "3T2"}}, "structure": {"cell": {"a": 5.692}, "sites": [["Fe", "4a", 0, 0, 0], ["Fe", "4c", 0.25, 0.25, 0.25], ["Co", "4b", 0.5, 0.5, 0.5], ["Ge", "4d", 0.75, 0.75, 0.75]], "relaxed_in": "r²SCAN", "starting_structure": "a calculated one from the Materials Cloud three-dimensional crystals database, as copied in the data set Massive Atomic Diversity"}, "ground_state": {"method": "r²SCAN", "program": "dft", "energy_above_hull_meV_per_atom": 47, "magnetic_order": "ferromagnetic"}, "notes_on_the_results": {"notes": ["In r²SCAN the crystal has no gap, so any laser would be in resonance.", "A separate calculation of its harmonic spectrum, by frozen waves, found no imaginary mode at its own wavevectors."]}, "run_times": {"this_property": ["r²SCAN finite-difference Γ-point phonons with their ground state (4 atoms, 16×16×16 k-mesh, spin-polarised): 2.4 min on 16 vCPUs (AMD EPYC)."]}}